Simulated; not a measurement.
{"formula": "BaCaGe4", "space_group": "Immm", "property": "Bader charges", "method": {"name": "r²SCAN, with Bader's analysis of the density", "program": "our DFT code", "known_error": "In our tests on over 100 crystals, our DFT code's and VASP's mean charges of an element differed by 0.01 e in the median, and by about 0.3 e at most, in perchlorates, where our DFT code's match a calculation with all the electrons."}, "notes": ["A Bader charge is not an oxidation state: in a salt it's usually smaller, and in an alloy it also counts how the atoms share the space.", "Our own script averages the atoms' charges, and gives any maximum of the density on a bond between two like atoms of a non-metal or metalloid to those atoms.", "Electrons between the atoms, as in an electride, count as an atom's unless the density has a maximum there."], "structure": {"cell": {"a": 4.052, "b": 8.161, "c": 9.408}, "sites": [["Ba", "2a", 0, 0, 0], ["Ca", "2c", 0.5, 0.5, 0], ["Ge", "8l", 0, 0.3381, 0.2272]], "relaxed_in": "r²SCAN", "starting_structure": "a calculated one from the Alexandria database"}, "values": {"mean_charges_e": {"Ba": 1.22, "Ca": 1.42, "Ge": -0.66}, "mean_basin_volumes_Å3": {"Ba": 27.7, "Ca": 15.6, "Ge": 28.1}}, "ground_state": {"method": "r²SCAN", "program": "our DFT code", "energy_above_hull_meV_per_atom": 128, "magnetic_order": "none"}, "run_times": {"this_property": ["Our DFT code, r²SCAN single point with Bader charges (6 atoms, 576 k-points): 24 s on 4 vCPUs (Intel Xeon)."]}}